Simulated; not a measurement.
{"formula": "CuPS4", "space_group": "C2/c", "property": "spin–orbit splittings at the band edges", "method": {"name": "r²SCAN with spin–orbit coupling", "program": "dft", "known_error": "In our tests on 11 semiconductors with no atom heavier than tellurium, r²SCAN's split-off energies were typically 5% under the measured ones (in Carrier and Wei, arXiv:cond-mat/0403409), while its gaps are usually too narrow, and its spin splittings have had only one test against measurement (Sakano et al., arXiv:1205.3005)."}, "notes": ["The bands, and so the gap, were made self-consistent with spin–orbit coupling, with no atom moved.", "The crystal has an inversion, which with time reversal keeps every level twofold, so no band's spins are split.", "Coordinates of k are in the reciprocal axes of the conventional cell.", "The remaining notes are on the crystal's structure and ground state.", "r²SCAN+rVV10 puts Cu's and Ag's filled d levels too high, so such a compound's gap is typically 0.6 to 1.1 eV too narrow, and can close."], "caution": "The crystal's structure or ground state is in some doubt; see the notes after the results.", "values": {"r²SCAN_gap_without_the_coupling_eV": 0.97, "r²SCAN_gap_with_the_coupling_eV": 0.97, "valence_top_at": "near k = (0.67, 0, −0.54)", "conduction_bottom_at": "Γ", "valence_spin_splitting_meV": 0, "valence_spin_splitting_coefficient_α_eV_Å": 0, "conduction_spin_splitting_meV": 0, "conduction_spin_splitting_coefficient_α_eV_Å": 0}, "structure": {"cell": {"a": 12.118, "b": 8.934, "c": 5.573, "beta": 106.93}, "sites": [["Cu", "4c", 0.25, 0.25, 0], ["P", "4e", 0, 0.7483, 0.25], ["S", "8f", 0.0986, 0.3687, 0.0508], ["S", "8f", 0.1305, 0.1342, 0.6752]], "relaxed_in": "r²SCAN+rVV10", "starting_structure": "a calculated one from the Alexandria database"}, "ground_state": {"method": "r²SCAN+rVV10", "program": "dft", "energy_above_hull_meV_per_atom": 51, "magnetic_order": "none"}, "notes_on_the_results": {"notes": ["Without the coupling, neither edge is a threefold level that lies clear of the other bands, so no split-off energy is given.", "The remaining notes are on the crystal's structure and ground state.", "The crystal's relaxation began in space group P-1 with 12 atoms in the primitive cell, and ended within 0.03 Å of the higher symmetry of space group C2/c.", "Learned potentials relaxed some other structures of this formula and put them higher, and DFT didn't calculate them, so one may still be lower."]}, "run_times": {"this_property": ["r²SCAN single point (12 atoms, 36 k-points): 9 s on 4 vCPUs (AMD EPYC).", "r²SCAN single point (12 atoms, 168 k-points): 10 s on 16 vCPUs (AMD EPYC).", "r²SCAN single point with band energies, 3 runs (12 atoms, 80 k-points): from 8 s (bands at 37 k-points) to 14 s (bands at 245 k-points) on 16 vCPUs (AMD EPYC), summing to 30 s.", "r²SCAN+SOC single point with band energies (12 atoms, 60 k-points, with a search for the band edges over many further k-points): 16 s on 16 vCPUs (AMD EPYC).", "Together these used 16 vCPU-minutes."]}}